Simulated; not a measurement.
{"formula": "LaRh5Sn2", "space_group": "Immm", "property": "magnetic ground state among collinear orders", "method": {"name": "r²SCAN", "program": "dft", "known_error": "On metals with no moment on V to Ni or in an f shell in our tests, it told rightly whether a magnet has a net moment or is an antiferromagnet in 4 of 7, gave moments to 7 of 18 that have no magnetic order, and made weak magnets' moments several times too large. Its competing phases and elements may have used any of our builds. Put on one zero, their energies agreed within 0.13 meV per atom in nine of ten, but about one magnetic run in fifty ended in another state."}, "notes": ["The moments are spins alone, and a site's is that within a sphere whose radius is about 0.4 of its atom's shortest bond.", "A label such as Rh1 counts that element's sites, in the structure's order.", "The values with spin–orbit coupling rest on a further run, with no atom moved and the spins started along c. All the others leave it out.", "The magnetic orders were compared without spin–orbit coupling, which is strong on Rh, and can change which is lowest."], "caution": "Some of these results are doubtful; see the notes after them.", "values": {"magnetic_order": "antiferromagnetic", "kind_of_order_is_decided_in_this_method": true, "net_moment_μB_per_formula_unit": 0.0, "site_moments_μB": {"Rh1": [0.31, -0.31], "Rh2": [0.12, -0.12]}, "with_spin_orbit": {"sizes_of_spin_moments_μB": {"Rh": {"from": 0.12, "to": 0.31}}}, "without_it_on_the_same_k_points": {"sizes_of_spin_moments_μB": {"Rh": {"from": 0.12, "to": 0.32}}}, "list_of_orders": [{"order": "the ground state's order (spins opposed in all of the Rh1–Rh1 pairs at 6.75 Å)", "energy_meV_per_magnetic_atom": -5.9}, {"order": "spins opposed in half of the Rh1–Rh1 pairs at 6.75 Å", "energy_meV_per_magnetic_atom": -2.1}, {"order": "parallel spins", "energy_meV_per_magnetic_atom": 0}, {"order": "no moments", "energy_meV_per_magnetic_atom": 10.5}]}, "structure": {"cell": {"a": 3.992, "b": 6.924, "c": 10.879}, "sites": [["La", "2a", 0, 0, 0], ["Rh", "2d", 0.5, 0, 0.5], ["Rh", "8l", 0, 0.197, 0.3741], ["Sn", "4j", 0.5, 0, 0.2623]], "relaxed_in": "r²SCAN", "starting_structure": "a calculated one from the Alexandria database"}, "ground_state": {"method": "r²SCAN", "program": "dft", "energy_above_hull_meV_per_atom": 137}, "notes_on_the_results": {"notes": ["By their coarse meshes of k-points, the list's energies can be several meV off.", "Spins are parallel out to 3.99 Å, and opposed in all of the Rh1–Rh1 pairs at 6.75 Å and in none at 6.92 Å. The spins form alternating (001) layers, 5.4 Å apart. DFT often gives a metal weak moments that the real one lacks, so this one's may not be real.", "This is the lowest state found from six collinear starts. The list's distances and energies, per magnetic atom, are from rougher runs with fewer k-points, on the structure relaxed from parallel spins. With the full k-points, and relaxed only where that promised a gain, this state lies 5.2 meV per magnetic atom below parallel spins. Relaxing this order promised next to no gain, so its structure is the one to which the parallel start relaxed. The atoms that count as magnetic here are 1/5 of the Rh."]}}